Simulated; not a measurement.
{"material": "amorphous La₀.₈Y₀.₂O₁.₅ on 4H-SiC", "family": "amorphous insulators on GaN and silicon carbide", "design": {"channel": "4H-SiC", "host": "La", "guest": "Y", "share": 0.2, "nitrogen": 0}, "what": "one cell of amorphous La₀.₈Y₀.₂O₁.₅", "formula": "La29Y7O54", "method": "Quenched from the melt with the learned potential PET-MAD, which also gave the vibrations, and relaxed with its cell in r²SCAN (our DFT code). The gap with vibrations is from one snapshot, so its difference from the gap at rest is noisy. A gap is at Γ. It passes over one filled level for every 20 anions, and up to as many empty ones that are spread over fewer than ten atoms. The optical permittivity is from r²SCAN in VASP.", "check_against_measurements": {"summary": "Barriers for holes were compared with 18 photoemission values from three groups, mostly of simple oxides on GaN. A change of insulator within one group's values was 0.63 eV off, against 1.03 eV for predicting no change, but among the metal oxides alone it was hardly better than predicting no change. Barriers for electrons failed the same check (1.6 eV off, no better than no change), and oxynitrides, the interface's own dipole and the other properties are unchecked.", "properties": {"barrier for holes": {"bar": "missed, with an error in a change of 0.63 eV, where 0.5 was allowed and predicting no change gives 1.03", "least_change_taken_as_resolved": "0.65 eV"}}, "failed": {"barrier for electrons": "an error in a change of 1.63 eV, against a bar of 0.50 and 1.60 for predicting no change"}}, "known_limit": "Against 12 measured cases on GaN and SiC, ten of this method's conduction edges were within about 0.8 eV, as often high as low. MgO's was about 3 eV too low, and that of an oxide of Al and Ti 1.5 eV too high. So a change in the barrier for electrons between insulators was no better than predicting none.", "caveats": ["By our own rule, a cell is partly crystallised if its cations' strongest Bragg peak is over half a perfect crystal's. Glassy ones have 0.15 to 0.4 of it, and some lie between.", "The hybrid's gaps of these glasses can miss those of real films by about 2 eV either way. Silica's is 9.9 eV against a measured 8.9 (Afanas'ev and Stesmans, 2000), and MgO's barriers on GaN are 2.3 eV for holes and 0.1 for electrons, against a measured 1.2 and 2.8 (Supardan and colleagues, 2019)."], "quench_ps": 13.8, "partly_crystallised": true, "density_g_cm3": 5.969, "optical_permittivity_zz": 4.155, "gap_ev": {"r2scan": 3.862, "hse06": 4.878, "dielectric_dependent_pbe0": 5.532, "dielectric_dependent_pbe0_with_vibrations": 5.248}, "cations": {"La": {"anions_around": 6.31, "median_bond_angstrom": 2.462}, "Y": {"anions_around": 5.714, "median_bond_angstrom": 2.223}}, "largest_force_left_ev_angstrom": 0.036, "structure_from_learned_potential": {"lattice_angstrom": [[11.503, 0.0, 0.0], [0.0, 11.503, 0.0], [0.0, 0.0, 11.503]], "sites_fractional": [["La", 0.6856, 0.0187, 0.9296], ["La", 0.9805, 0.1491, 0.987], ["O", 0.7929, 0.4703, 0.8278], ["O", 0.2571, 0.2518, 0.9954], ["La", 0.1757, 0.6778, 0.7001], ["O", 0.0952, 0.7672, 0.2184], ["La", 0.4722, 0.1184, 0.703], ["O", 0.7952, 0.1047, 0.4395], ["La", 0.2723, 0.6477, 0.2849], ["Y", 0.1808, 0.3392, 0.1397], ["O", 0.4132, 0.5714, 0.4077], ["O", 0.003, 0.394, 0.3237], ["La", 0.2351, 0.2942, 0.7993], ["Y", 0.7707, 0.7375, 0.3148], ["O", 0.9964, 0.5626, 0.6806], ["O", 0.7895, 0.2152, 0.9333], ["O", 0.0829, 0.8489, 0.624], ["La", 0.4433, 0.1756, 0.0914], ["O", 0.6684, 0.582, 0.3647], ["O", 0.8944, 0.0312, 0.6888], ["Y", 0.9878, 0.8392, 0.065], ["O", 0.5469, 0.5566, 0.8882], ["O", 0.1975, 0.5012, 0.8409], ["O", 0.8522, 0.8641, 0.2025], ["O", 0.3526, 0.9835, 0.0738], ["O", 0.6001, 0.0337, 0.1163], ["O", 0.6078, 0.8427, 0.3207], ["O", 0.592, 0.5994, 0.6143], ["Y", 0.6606, 0.2485, 0.4822], ["O", 0.1055, 0.992, 0.0559], ["La", 0.724, 0.6307, 0.97], ["La", 0.027, 0.7945, 0.4287], ["Y", 0.544, 0.6924, 0.4559], ["La", 0.7192, 0.9588, 0.5783], ["O", 0.033, 0.228, 0.5494], ["La", 0.9775, 0.1831, 0.3569], ["O", 0.8898, 0.9578, 0.9424], ["O", 0.6324, 0.8082, 0.9819], ["O", 0.5689, 0.0839, 0.5119], ["Y", 0.7794, 0.3169, 0.1089], ["O", 0.366, 0.653, 0.6991], ["La", 0.5286, 0.4521, 0.2534], ["La", 0.6101, 0.3439, 0.8594], ["O", 0.5256, 0.1537, 0.8999], ["O", 0.4427, 0.6259, 0.1508], ["O", 0.0989, 0.8017, 0.8744], ["La", 0.9971, 0.4797, 0.8818], ["La", 0.4342, 0.9583, 0.4306], ["O", 0.7104, 0.3094, 0.2962], ["O", 0.4322, 0.3255, 0.7463], ["O", 0.3922, 0.0967, 0.2882], ["O", 0.2565, 0.0844, 0.7715], ["O", 0.0786, 0.9963, 0.4033], ["O", 0.2433, 0.3795, 0.5672], ["O", 0.3798, 0.7736, 0.9306], ["La", 0.9289, 0.8484, 0.7749], ["O", 0.9311, 0.6592, 0.0014], ["O", 0.5299, 0.8405, 0.5713], ["La", 0.2502, 0.9351, 0.9125], ["La", 0.1272, 0.0497, 0.6028], ["Y", 0.8142, 0.4577, 0.3561], ["La", 0.3573, 0.5795, 0.9647], ["O", 0.8187, 0.8023, 0.4874], ["O", 0.9912, 0.3634, 0.0612], ["O", 0.1552, 0.6384, 0.4772], ["O", 0.6039, 0.9648, 0.7557], ["O", 0.1947, 0.5313, 0.124], ["O", 0.9204, 0.6217, 0.3564], ["La", 0.21, 0.9901, 0.2299], ["O", 0.8724, 0.1509, 0.168], ["La", 0.5354, 0.7542, 0.7662], ["O", 0.0263, 0.2799, 0.8192], ["La", 0.8724, 0.2343, 0.6911], ["O", 0.7911, 0.5086, 0.1549], ["O", 0.1587, 0.1932, 0.2617], ["O", 0.4981, 0.3421, 0.4484], ["O", 0.3604, 0.3453, 0.2204], ["La", 0.7861, 0.5713, 0.6491], ["La", 0.3203, 0.2492, 0.402], ["La", 0.4879, 0.8371, 0.1219], ["La", 0.0684, 0.4523, 0.5147], ["O", 0.5906, 0.3422, 0.0702], ["La", 0.7368, 0.0246, 0.2552], ["O", 0.7596, 0.7277, 0.7751], ["O", 0.3422, 0.8333, 0.2941], ["O", 0.818, 0.3862, 0.5334], ["O", 0.6663, 0.2337, 0.6798], ["La", 0.4211, 0.475, 0.6031], ["O", 0.3146, 0.0863, 0.5339], ["La", 0.9973, 0.5637, 0.1729]]}, "structure_after_r2scan": {"lattice_angstrom": [[11.854, -0.024, 0.04], [-0.024, 11.295, 0.13], [0.04, 0.13, 11.46]], "sites_fractional": [["La", 0.69, 0.0176, 0.9265], ["La", 0.9766, 0.1537, 0.9888], ["O", 0.7912, 0.4749, 0.8274], ["O", 0.2721, 0.2594, 0.989], ["La", 0.1739, 0.6746, 0.6954], ["O", 0.099, 0.7722, 0.2256], ["La", 0.4744, 0.1173, 0.7048], ["O", 0.797, 0.1086, 0.4502], ["La", 0.2731, 0.648, 0.2887], ["Y", 0.1905, 0.3398, 0.1315], ["O", 0.4194, 0.5791, 0.4091], ["O", 0.9961, 0.3922, 0.328], ["La", 0.2332, 0.2951, 0.7935], ["Y", 0.7685, 0.7391, 0.311], ["O", 0.9928, 0.5634, 0.6776], ["O", 0.7911, 0.217, 0.9314], ["O", 0.069, 0.8479, 0.6193], ["La", 0.4472, 0.1779, 0.0862], ["O", 0.6687, 0.5778, 0.3527], ["O", 0.8689, 0.0218, 0.7036], ["Y", 0.9808, 0.8519, 0.0883], ["O", 0.5458, 0.5603, 0.8912], ["O", 0.1886, 0.4985, 0.8408], ["O", 0.8647, 0.8839, 0.2338], ["O", 0.3543, 0.9858, 0.0738], ["O", 0.6057, 0.042, 0.1152], ["O", 0.6112, 0.8474, 0.3205], ["O", 0.5925, 0.5887, 0.617], ["Y", 0.6575, 0.252, 0.4849], ["O", 0.1061, 0.9961, 0.0577], ["La", 0.7282, 0.6286, 0.9699], ["La", 0.019, 0.7921, 0.4253], ["Y", 0.5556, 0.6898, 0.457], ["La", 0.716, 0.9499, 0.5846], ["O", 0.0304, 0.2197, 0.5476], ["La", 0.9796, 0.1757, 0.3531], ["O", 0.8922, 0.9596, 0.9529], ["O", 0.6447, 0.8071, 0.9989], ["O", 0.5725, 0.0817, 0.5096], ["Y", 0.7677, 0.3128, 0.1051], ["O", 0.3623, 0.6462, 0.7122], ["La", 0.5265, 0.4547, 0.2499], ["La", 0.6081, 0.3507, 0.8518], ["O", 0.532, 0.1546, 0.8968], ["O", 0.4394, 0.6258, 0.1479], ["O", 0.1157, 0.7945, 0.8591], ["La", 0.9929, 0.4752, 0.876], ["La", 0.4395, 0.9576, 0.4282], ["O", 0.7046, 0.3053, 0.2944], ["O", 0.4294, 0.3259, 0.7456], ["O", 0.3959, 0.1004, 0.2859], ["O", 0.2584, 0.0807, 0.769], ["O", 0.0836, 0.9939, 0.4022], ["O", 0.2397, 0.3776, 0.5686], ["O", 0.3888, 0.7784, 0.9329], ["La", 0.9335, 0.842, 0.7902], ["O", 0.9286, 0.6792, 0.0072], ["O", 0.5265, 0.8344, 0.5719], ["La", 0.2503, 0.9339, 0.9165], ["La", 0.1341, 0.0451, 0.5988], ["Y", 0.8138, 0.4537, 0.3492], ["La", 0.3565, 0.5805, 0.9615], ["O", 0.795, 0.7765, 0.4949], ["O", 0.0088, 0.3624, 0.0569], ["O", 0.1502, 0.6356, 0.4705], ["O", 0.5969, 0.9605, 0.7583], ["O", 0.1953, 0.5351, 0.1291], ["O", 0.9144, 0.623, 0.3445], ["La", 0.2156, 0.9913, 0.2308], ["O", 0.8693, 0.1549, 0.1702], ["La", 0.5325, 0.7481, 0.7677], ["O", 0.0236, 0.278, 0.8123], ["La", 0.8676, 0.2268, 0.6865], ["O", 0.8006, 0.4999, 0.1447], ["O", 0.1624, 0.1973, 0.2623], ["O", 0.4957, 0.3403, 0.4486], ["O", 0.3615, 0.3513, 0.2173], ["La", 0.7876, 0.5812, 0.6418], ["La", 0.3218, 0.2495, 0.3987], ["La", 0.4891, 0.8374, 0.1205], ["La", 0.063, 0.4438, 0.5163], ["O", 0.5901, 0.3468, 0.0664], ["La", 0.7274, 0.0369, 0.2651], ["O", 0.7604, 0.7351, 0.774], ["O", 0.3456, 0.835, 0.2924], ["O", 0.8176, 0.3901, 0.5317], ["O", 0.6646, 0.2361, 0.6799], ["La", 0.4163, 0.4763, 0.6001], ["O", 0.315, 0.0785, 0.5286], ["La", 0.0017, 0.5604, 0.168]]}, "run_times": ["r²SCAN and HSE06 on the channel's crystal in our DFT code (8 atoms): 8 s on 16 vCPUs (Intel Xeon).", "melt, quench and vibrations of the glass with PET-MAD, 6 runs (90 atoms): 1,531 to 1,682 s each on 4 vCPUs (AMD EPYC).", "r²SCAN relaxation of the glass in our DFT code, 6 runs (90 atoms): 115 to 492 s each on 16 vCPUs (AMD EPYC).", "levels of the glass in our DFT code, once with HSE06 and twice with dielectric-dependent PBE0, 6 runs (90 atoms): 257 to 524 s each on 16 vCPUs (AMD EPYC, Intel Xeon).", "melt and quench of the insulator on the channel with PET-MAD, 10 runs (265 atoms): 1,105 to 1,538 s each on 16 vCPUs (AMD EPYC).", "r²SCAN relaxation of the stack in our DFT code, 10 runs (361 atoms): 191 to 703 s each on 16 vCPUs (AMD EPYC, Intel Xeon)."]}